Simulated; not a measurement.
{"material": "amorphous SiO₂/largely crystalline HfO₂ with an oxide layer of 75% Ti and 25% Dy", "family": "dipole layers between amorphous silica and largely crystalline hafnia", "design": {"dopant": "Dy", "codopant": "Ti", "share": 75}, "added_cations_1e14_per_cm2": {"Dy": 1.81, "Ti": 5.44}, "method": "Learned potentials made this structure. NEP89 quenched the two films, and PET-MAD relaxed them, and then, with every mass set to 25 u, melted the middle of the stack at 5000 K, held it at 3200 K for 4.5 ps, cooled it to 1400 K in 9 ps and then to 100 K, and relaxed it. r²SCAN in our DFT code at 500 eV (PAW, Γ point, dipole correction) then relaxed it for up to 12 steps, towards 0.12 eV/Å. Atoms tagged 0 stayed where the potentials put them, and those tagged 2 moved as one body. The undoped stacks' and crystalline oxides' values were calculated beforehand in our DFT code, with the same PAW files. A threshold shift is the vacuum step of a blank, which is the same stack with a layer of HfO₂, less this stack's. The learned potential is poor for open 4f shells, so it melted Y in place of Dy, and only the DFT relaxation tells the two apart. There Dy is trivalent, with its 4f electrons held in the core, so their levels are left out of the gap.", "check_against_measurements": "This method missed its check: for six elements, differences between mean shifts were 0.32 V off, where 0.25 was allowed and predicting no change gives 0.44. That supports a large change's direction, and not its size. The other quantities are unchecked. Measured with Dy alone, in other stacks: about −0.25 V from a 1 nm cap, of which an unknown share reached the interface (Van Elshocht et al., Journal of Vacuum Science and Technology B 27, 209, 2009). Measured with Ti alone, in other stacks: about +0.25 V for 1 nm of its oxide (Maeng et al., Applied Physics Letters 96, 082905, 2010).", "limits": "There is no silicon channel, gate metal or fixed charge, and the layer was put at the interface by hand. The potentials have no explicit long-range electrostatics. PET-MAD's energies favour large dipoles more than r²SCAN's do, so it probably exaggerates differences between layers. The slab's free faces can set its gap. The melt's height is fixed by an assumed volume for each oxide, which the added thickness mostly repeats.", "note": "This is one small glass. Its step scatters from glass to glass by 0.6 to 1.2 V, depending on the layer, so only the mean of many is a prediction. A state's shares are as our DFT code divides it among the atoms, and another division would give other shares.", "caution": "Some of these results are doubtful; see the notes after them.", "zero_of_the_shifts": "The blank only adds HfO₂ to HfO₂, which should shift nothing, yet its vacuum step lies 0.26 ± 0.05 V from that of the stack with no layer, for an unknown cause. So the zero of these shifts is unsure by about that much, and those from the blank were mostly more negative than the measured ones. This layer's mean shift is negative from the blank and positive from the stack with no layer, so the calculation doesn't show which way it moves a threshold.", "threshold_shift_of_all_cells_V": {"mean": -0.011, "standard_error": 0.064, "cells": 127, "mean_from_the_stack_with_no_layer": 0.257}, "r2SCAN": {"vacuum_step_hafnia_less_silica_eV": -1.891, "slab_gap_eV": 3.494, "highest_filled_state_shares": {"O": 0.95, "Si": 0.04, "Hf": 0.0, "Ti": 0.0, "Dy": 0.0}, "lowest_empty_state_shares": {"O": 0.2, "Si": 0.0, "Hf": 0.02, "Ti": 0.77, "Dy": 0.01}, "threshold_shift_V": 0.1, "largest_force_left_eV_per_angstrom": 0.116, "dopants": {"Dy": {"effective_coordination_number": 5.83, "oxygen_bond_angstrom": 2.342, "share_of_its_oxygens_on_Si": 0.31, "share_of_its_oxygens_on_Hf": 0.38}, "Ti": {"effective_coordination_number": 4.07, "oxygen_bond_angstrom": 1.848, "share_of_its_oxygens_on_Si": 0.43, "share_of_its_oxygens_on_Hf": 0.39}}, "Si_O_Si_bridges": 42, "oxygens_on_one_Si": 12, "O_O_bonds": 0}, "structure_from_the_learned_potentials": {"cell_angstrom": [10.5, 10.5, 29.0], "elements": "O O Si O Si O Si O O O O Si O Si O O Si O O O O O O Si O O O O Si O O O Si Si Si O O Si O O Si O Si O O Si Si O O Si O Si Si O Si Si O O O O O O O O O O O Si O O Si Si Hf O O Hf O Hf Hf O O O O O O Hf O Hf O O O O O Hf Hf O Hf Hf O O Hf Hf O O Hf Hf Hf O O Hf O Hf O O O O O O Hf Hf O O O Hf O Hf O O O O O O O O O O O O Hf O O O Hf Hf O Ti O Ti Ti O O Ti Ti O O Ti O O O O O Dy O Dy O O O", "tags": "11100011000100101010111111001111011110100100110001010000101110011011010122222211221222221121222212211121121121211122221212121121112111112112112111111111111111111111111", "positions_angstrom": [[7.136, 3.277, 10.496], [5.015, 2.419, 8.98], [2.11, 6.716, 10.863], [10.055, 2.446, 9.035], [4.059, 4.326, 6.085], [10.076, 6.903, 7.876], [7.016, 2.936, 12.076], [1.252, 2.536, 16.169], [9.13, 8.247, 5.998], [6.52, 6.773, 7.839], [8.006, 0.011, 5.93], [4.84, 8.194, 11.29], [5.602, 4.932, 6.019], [1.937, 6.441, 5.777], [1.15, 7.582, 9.863], [5.473, 0.71, 6.667], [8.008, 5.547, 13.545], [7.048, 4.171, 8.071], [3.17, 9.249, 14.564], [9.766, 10.467, 7.783], [9.059, 0.488, 10.371], [5.383, 8.321, 9.758], [4.108, 1.252, 10.937], [3.437, 1.716, 9.497], [5.04, 4.764, 9.744], [3.371, 7.556, 11.39], [3.003, 5.303, 5.239], [2.064, 6.485, 7.402], [8.593, 0.227, 11.948], [8.407, 6.612, 12.373], [7.583, 1.448, 12.318], [7.799, 4.063, 12.934], [3.913, 1.186, 6.511], [7.587, 7.728, 11.59], [6.109, 3.572, 9.286], [4.705, 9.478, 12.263], [0.47, 4.993, 16.281], [9.46, 9.825, 6.293], [0.513, 3.37, 11.222], [7.665, 1.368, 8.124], [1.809, 9.397, 6.034], [7.915, 7.623, 9.985], [6.841, 5.403, 7.016], [6.835, 9.361, 8.043], [7.849, 9.271, 11.979], [0.927, 2.475, 9.968], [6.793, 7.977, 8.898], [0.389, 10.054, 5.509], [3.007, 0.001, 5.802], [4.497, 9.894, 13.823], [3.948, 2.685, 5.792], [3.547, 4.572, 9.146], [1.074, 7.456, 8.237], [0.328, 6.162, 5.472], [9.141, 1.09, 8.799], [9.542, 6.713, 6.35], [5.766, 9.506, 14.72], [3.537, 4.511, 7.565], [1.796, 1.141, 9.991], [8.185, 0.387, 16.233], [2.613, 3.244, 9.565], [3.166, 1.264, 7.957], [1.465, 8.93, 7.597], [2.648, 5.676, 9.783], [6.045, 7.318, 11.95], [2.218, 7.992, 5.272], [9.575, 0.145, 13.271], [0.086, 3.503, 15.597], [8.254, 5.712, 6.236], [4.116, 1.01, 13.687], [6.946, 0.243, 7.173], [4.143, 1.996, 12.371], [9.899, 8.828, 23.324], [2.895, 2.33, 21.755], [8.144, 4.734, 23.751], [8.148, 0.92, 22.236], [9.893, 2.332, 21.752], [4.646, 0.92, 22.239], [4.502, 5.232, 18.388], [8.099, 1.164, 20.075], [2.895, 7.578, 21.739], [1.147, 9.972, 23.756], [8.084, 8.953, 19.829], [8.15, 9.976, 23.757], [9.897, 5.051, 21.936], [6.398, 8.829, 23.328], [6.396, 10.305, 21.946], [1.148, 6.166, 22.219], [9.02, 3.034, 15.738], [8.12, 3.748, 20.063], [4.644, 9.976, 23.761], [9.812, 9.266, 18.051], [9.902, 7.578, 21.736], [2.897, 3.584, 23.337], [6.396, 3.587, 23.332], [8.145, 2.29, 23.708], [2.89, 2.507, 19.581], [9.895, 3.584, 23.334], [9.898, 10.305, 21.94], [7.074, 3.578, 17.802], [4.701, 10.43, 18.39], [8.202, 5.234, 18.361], [4.648, 2.288, 23.712], [1.178, 6.482, 20.084], [6.382, 7.778, 19.621], [1.147, 0.919, 22.234], [9.902, 2.644, 19.702], [1.242, 9.043, 19.538], [1.147, 7.53, 23.694], [9.943, 7.905, 19.606], [1.147, 4.728, 23.752], [1.127, 5.132, 18.377], [5.451, 2.956, 12.502], [4.62, 8.972, 19.768], [6.397, 5.052, 21.931], [8.15, 7.536, 23.69], [6.392, 2.331, 21.752], [2.899, 5.048, 21.938], [2.862, 7.832, 19.611], [8.148, 6.169, 22.217], [6.257, 6.296, 18.243], [4.648, 4.733, 23.753], [8.188, 6.474, 20.015], [2.896, 8.827, 23.327], [1.246, 1.2, 19.931], [8.159, 10.417, 18.387], [1.142, 2.285, 23.709], [4.759, 3.683, 19.646], [9.822, 1.268, 18.219], [6.394, 9.085, 17.864], [6.399, 7.581, 21.738], [0.578, 10.351, 16.021], [2.838, 3.905, 17.976], [6.395, 1.168, 18.067], [3.129, 1.23, 17.9], [1.219, 3.729, 19.896], [4.65, 7.535, 23.69], [9.326, 5.724, 14.464], [6.526, 2.598, 19.635], [2.897, 10.303, 21.943], [10.127, 6.593, 18.099], [4.632, 1.143, 20.052], [4.647, 6.167, 22.217], [0.96, 0.045, 18.029], [2.859, 6.472, 18.093], [7.373, 2.263, 16.377], [0.455, 3.667, 13.998], [2.83, 8.162, 15.978], [9.899, 6.662, 15.906], [5.919, 2.337, 15.526], [6.628, 5.963, 14.373], [1.464, 4.102, 12.626], [9.551, 10.159, 15.108], [9.86, 4.065, 18.291], [1.475, 5.9, 12.098], [4.822, 5.451, 14.977], [3.093, 9.152, 17.61], [8.204, 6.364, 16.656], [1.206, 7.513, 15.85], [4.409, 7.094, 15.7], [3.42, 4.553, 14.43], [3.393, 2.836, 15.957], [9.019, 8.406, 15.259], [6.771, 7.976, 15.824], [4.566, 6.466, 20.11], [2.847, 2.945, 12.475], [4.902, 4.548, 16.518]]}, "structure_after_r2SCAN": {"cell_angstrom": [10.5, 10.5, 29.0], "elements": "O O Si O Si O Si O O O O Si O Si O O Si O O O O O O Si O O O O Si O O O Si Si Si O O Si O O Si O Si O O Si Si O O Si O Si Si O Si Si O O O O O O O O O O O Si O O Si Si Hf O O Hf O Hf Hf O O O O O O Hf O Hf O O O O O Hf Hf O Hf Hf O O Hf Hf O O Hf Hf Hf O O Hf O Hf O O O O O O Hf Hf O O O Hf O Hf O O O O O O O O O O O O Hf O O O Hf Hf O Ti O Ti Ti O O Ti Ti O O Ti O O O O O Dy O Dy O O O", "tags": "11100011000100101010111111001111011110100100110001010000101110011011010122222211221222221121222212211121121121211122221212121121112111112112112111111111111111111111111", "positions_angstrom": [[7.218, 3.19, 10.431], [5.033, 2.398, 8.959], [2.203, 6.801, 10.872], [10.055, 2.446, 9.035], [4.059, 4.326, 6.085], [10.076, 6.903, 7.876], [7.144, 2.884, 12.018], [1.583, 2.537, 16.027], [9.13, 8.247, 5.998], [6.52, 6.773, 7.839], [8.006, 0.011, 5.93], [4.934, 8.246, 11.308], [5.602, 4.932, 6.019], [1.937, 6.441, 5.777], [1.204, 7.594, 9.856], [5.473, 0.71, 6.667], [8.273, 5.502, 13.379], [7.048, 4.171, 8.071], [3.381, 9.273, 14.447], [9.766, 10.467, 7.783], [9.091, 0.449, 10.33], [5.407, 8.315, 9.762], [4.143, 1.23, 10.905], [3.453, 1.73, 9.482], [5.092, 4.717, 9.758], [3.436, 7.681, 11.427], [3.003, 5.303, 5.239], [2.064, 6.485, 7.402], [8.706, 0.196, 11.906], [8.558, 6.537, 12.162], [7.679, 1.392, 12.31], [7.977, 4.005, 12.839], [3.913, 1.186, 6.511], [7.691, 7.718, 11.54], [6.143, 3.528, 9.27], [4.93, 9.566, 12.242], [0.811, 4.993, 16.026], [9.46, 9.825, 6.293], [0.55, 3.501, 11.104], [7.665, 1.368, 8.124], [1.809, 9.397, 6.034], [7.965, 7.677, 9.934], [6.841, 5.403, 7.016], [6.835, 9.361, 8.043], [7.995, 9.226, 12.029], [0.955, 2.52, 9.912], [6.793, 7.977, 8.898], [0.389, 10.054, 5.509], [3.007, 0.001, 5.802], [4.693, 10.0, 13.788], [3.948, 2.685, 5.792], [3.596, 4.592, 9.146], [1.074, 7.456, 8.237], [0.328, 6.162, 5.472], [9.141, 1.09, 8.799], [9.542, 6.713, 6.35], [5.946, 9.692, 14.737], [3.537, 4.511, 7.565], [1.81, 1.183, 10.001], [8.535, 0.361, 16.0], [2.635, 3.27, 9.532], [3.166, 1.264, 7.957], [1.465, 8.93, 7.597], [2.786, 5.734, 9.839], [6.143, 7.342, 11.946], [2.218, 7.992, 5.272], [9.822, 0.17, 13.101], [0.402, 3.471, 15.445], [8.254, 5.712, 6.236], [4.226, 1.105, 13.652], [6.946, 0.243, 7.173], [4.238, 2.049, 12.289], [10.283, 8.828, 23.037], [3.279, 2.331, 21.468], [8.528, 4.735, 23.464], [8.531, 0.921, 21.949], [10.277, 2.333, 21.466], [5.03, 0.921, 21.952], [4.863, 5.234, 18.117], [8.468, 1.161, 19.803], [3.279, 7.579, 21.452], [1.531, 9.973, 23.469], [8.456, 8.942, 19.57], [8.534, 9.977, 23.47], [10.281, 5.052, 21.649], [6.781, 8.83, 23.041], [6.779, 10.306, 21.66], [1.532, 6.166, 21.932], [9.334, 3.039, 15.608], [8.483, 3.745, 19.797], [5.027, 9.976, 23.475], [10.186, 9.257, 17.789], [10.286, 7.579, 21.449], [3.281, 3.584, 23.05], [6.78, 3.588, 23.045], [8.528, 2.291, 23.421], [3.274, 2.511, 19.289], [10.279, 3.585, 23.048], [10.282, 10.306, 21.654], [7.406, 3.574, 17.552], [5.076, 10.43, 18.102], [8.551, 5.221, 18.092], [5.032, 2.289, 23.425], [1.56, 6.472, 19.8], [6.753, 7.775, 19.343], [1.531, 0.92, 21.948], [10.278, 2.645, 19.421], [1.596, 9.035, 19.3], [1.531, 7.53, 23.408], [10.318, 7.892, 19.325], [1.531, 4.729, 23.466], [1.498, 5.13, 18.099], [5.576, 2.961, 12.426], [4.997, 8.972, 19.482], [6.781, 5.052, 21.644], [8.534, 7.537, 23.403], [6.776, 2.332, 21.465], [3.282, 5.049, 21.652], [3.229, 7.846, 19.332], [8.531, 6.17, 21.93], [6.621, 6.285, 17.985], [5.032, 4.733, 23.466], [8.565, 6.463, 19.737], [3.28, 8.828, 23.04], [1.644, 1.196, 19.645], [8.545, 10.402, 18.136], [1.526, 2.286, 23.422], [5.133, 3.681, 19.374], [10.193, 1.255, 17.967], [6.779, 9.066, 17.609], [6.783, 7.582, 21.451], [0.938, 10.348, 15.78], [3.211, 3.925, 17.713], [6.776, 1.156, 17.794], [3.551, 1.259, 17.602], [1.597, 3.722, 19.614], [5.034, 7.536, 23.403], [9.636, 5.697, 14.217], [6.896, 2.59, 19.36], [3.281, 10.304, 21.656], [10.497, 6.599, 17.816], [5.014, 1.132, 19.766], [5.031, 6.168, 21.931], [1.335, 0.033, 17.765], [3.229, 6.502, 17.787], [7.686, 2.231, 16.15], [0.665, 3.562, 13.837], [3.142, 8.126, 15.818], [10.228, 6.66, 15.654], [6.251, 2.342, 15.273], [6.948, 5.993, 14.228], [1.566, 4.167, 12.469], [9.892, 10.142, 14.902], [10.224, 4.079, 18.041], [1.571, 5.998, 12.115], [5.13, 5.491, 14.77], [3.398, 9.174, 17.408], [8.55, 6.393, 16.419], [1.515, 7.508, 15.645], [4.774, 7.14, 15.503], [3.707, 4.616, 14.265], [3.729, 2.838, 15.682], [9.34, 8.395, 15.01], [7.096, 8.024, 15.572], [4.923, 6.467, 19.826], [2.982, 3.044, 12.349], [5.263, 4.538, 16.266]]}, "notes_on_the_results": {"known_limit": "Where our DFT code holds a lanthanide's 4f shell in the core, it uses pslibrary's PAW files with an added f projector. That projector was set by agreement with VASP, so a repeat in VASP isn't wholly independent. "}, "run_times": ["melt and quench of 2 cells with the learned potential PET-MAD, 64 runs (167 atoms): 2,048 to 5,146 s each on 4 vCPUs (AMD EPYC, Intel Xeon).", "r²SCAN relaxation in our DFT code, 127 runs (167 atoms): 100 to 1,174 s each on 16 vCPUs (AMD EPYC, Intel Xeon).", "HSE06 single point in our DFT code, 4 runs (167 atoms): 507 to 1,115 s each on 16 vCPUs (AMD EPYC, Intel Xeon)."]}